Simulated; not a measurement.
{"material": "amorphous Zr₉₃Ta₇ oxide", "family": "amorphous high-κ oxides", "design": {"base": "Zr", "second": "Ta", "second_percent": 7, "third": null, "third_percent": 0, "fourth": null, "fourth_percent": 0, "nitrogen": 0}, "nominal_atomic_percent": {"O": 67.05, "Ta": 2.31, "Zr": 30.64}, "method": "One cell of this glass, which learned potentials quenched from the melt and DFT then relaxed. One cell's values scatter about the glass's. Springs kept the hot anions from pairing. So fast a quench leaves more disorder than a real glass has, and the composition may really crystallise or unmix. VASP then calculated the cells in r²SCAN+rVV10 at one k-point, without spin. A cell counts as relaxed if no force is over 0.15 eV/Å. A learned potential proposes how the ions follow a strain or a field, and directions in which it slides are pinned. That can leave one cell's modulus a fifth too high. The moduli are Voigt's averages, an upper bound. Neighbours are counted within 1.32 times the cation's usual distance to its three nearest anions, and their means are over the cations. The mean bond length averages each kind of bond's median. The formation energy is from the elements' crystals and molecules, whose runs had their own cutoff and k-meshes, with no correction. The electrons' responses are plain r²SCAN's. The spectrum is of independent electrons on a finer mesh, with the empty bands raised by HSE06's shift. Tauc's line is fitted where α is 30,000 to 200,000 per cm, and no gap is given where it ends well below the cells' lowest transitions. The index is at 633 nm, from ε∞ in a finite field, with that spectrum's dispersion.", "check_against_measurements": {"summary": "Against measurements on dense films and bulk glasses of oxides and oxynitrides, this method's mean error, and its root-mean-square error in a change, were: density 1% low and 5% (45 cases); Young's modulus 18% low and 21% (29 cases); index 1% high and 3% (34 cases); dielectric constant κ 3% low and 37% (76 cases); Tauc gap 13% low and 23% (31 cases, and 1 with no value). Over amorphous materials of all sorts, they were 1% high and 2% for 50 bond lengths, and 1% high and 13% for 53 coordination numbers. No formation energy or thermal conductivity was compared.", "properties": {"density": {"bar": "met", "least_change_taken_as_resolved": "12%"}, "Young's modulus": {"bar": "missed, with an error in a change of 21% (23% among films), against a bar of 11% and 64% for predicting no change", "least_change_taken_as_resolved": "26%"}, "refractive index": {"bar": "missed, with an error in a change of 4.1% among films, against a bar of 3.5% and 19% for predicting no change", "least_change_taken_as_resolved": "7%"}, "dielectric constant κ": {"bar": "missed, with an error in a change of 37% (45% among films), against a bar of 15% and 90% for predicting no change", "least_change_taken_as_resolved": "57%"}, "Tauc gap": {"bar": "missed, with an error in a change of 23%, against a bar of 9% and 39% for predicting no change", "least_change_taken_as_resolved": "26%"}, "mean bond length": {"bar": "missed, with an error in a change of 2.7% among films, against a bar of 2% and 22% for predicting no change", "least_change_taken_as_resolved": "4%"}, "mean coordination number": {"bar": "missed, with an error in a change of 13% (15% among films), against a bar of 10% and 69% for predicting no change", "least_change_taken_as_resolved": "17%"}}}, "known_limit": "In the comparison with measurements, five of nine films with much La or Zr had a calculated κ of 1.6 to 1.8 times the measured one, though two of LaLuO₃ had a third too little. So a rise in κ that comes from adding either may not be real.", "atoms_in_the_cell": {"O": 65, "Ta": 2, "Zr": 30}, "density_g_per_cm3": 5.631, "youngs_modulus_gpa": 113.45, "mean_coordination": 6.469, "mean_bond_length_angstrom": 2.129, "formation_energy_ev_per_atom": -3.596, "static_dielectric_constant": 24.376, "refractive_index": 2.179, "tauc_gap_ev": 5.041, "bulk_modulus_gpa": 103.34, "shear_modulus_gpa": 43.071, "electronic_dielectric_constant": 4.582, "hse06_gap_between_levels_at_gamma_ev": 5.049, "failures": [], "structure_from_the_learned_potential": {"cubic_cell_side_angstrom": 10.712, "positions_angstrom": {"O": [[9.007, 6.205, 4.112], [9.262, 0.501, 4.896], [1.675, 5.712, 6.385], [2.818, 6.318, 9.749], [4.952, 3.068, 6.456], [6.551, 3.127, 3.286], [9.22, 9.646, 0.211], [2.636, 3.437, 9.207], [7.85, 2.756, 8.162], [6.859, 0.372, 3.342], [5.859, 8.537, 4.97], [8.624, 4.577, 2.042], [4.539, 5.839, 7.01], [8.624, 8.511, 5.991], [2.835, 8.274, 7.728], [0.467, 7.407, 4.884], [9.56, 0.874, 1.911], [7.871, 4.497, 10.201], [3.424, 7.554, 5.002], [3.481, 9.479, 3.272], [3.105, 0.165, 7.546], [0.659, 9.761, 7.73], [5.561, 0.93, 8.712], [7.627, 5.771, 7.984], [6.908, 5.444, 5.694], [0.883, 8.633, 10.113], [6.485, 6.069, 3.28], [3.307, 1.098, 9.913], [9.783, 5.007, 6.198], [4.241, 0.427, 5.04], [4.604, 0.331, 1.594], [1.913, 4.075, 4.257], [8.411, 8.905, 2.839], [2.821, 7.604, 1.798], [7.88, 6.939, 0.834], [7.927, 8.269, 9.054], [10.207, 6.281, 0.1], [2.081, 4.542, 0.847], [5.664, 8.417, 1.776], [10.522, 1.706, 7.024], [4.136, 2.924, 0.833], [4.199, 4.951, 4.299], [10.127, 7.301, 7.961], [0.551, 5.927, 2.628], [8.574, 10.685, 8.24], [0.277, 8.194, 1.917], [6.543, 10.285, 10.62], [7.449, 2.9, 5.65], [4.435, 5.289, 1.575], [5.242, 3.481, 9.102], [4.104, 2.365, 3.559], [9.812, 3.392, 4.023], [2.331, 10.139, 0.913], [1.489, 1.413, 4.604], [0.756, 0.619, 10.067], [0.944, 10.296, 3.083], [4.009, 8.868, 10.101], [2.428, 2.591, 6.731], [1.826, 2.088, 2.033], [1.899, 9.497, 5.499], [5.366, 8.759, 7.599], [6.86, 0.301, 6.133], [10.371, 3.039, 0.12], [5.472, 6.225, 10.029], [7.315, 1.91, 0.743]], "Ta": [[8.625, 3.332, 0.657], [3.986, 9.194, 1.33]], "Zr": [[8.63, 6.557, 6.379], [3.968, 4.638, 10.33], [6.699, 9.98, 8.579], [10.406, 1.506, 3.673], [1.147, 7.753, 6.759], [2.325, 9.972, 9.353], [8.522, 6.394, 9.69], [5.279, 6.536, 4.905], [3.105, 4.373, 5.953], [5.345, 1.449, 0.039], [1.414, 6.547, 0.63], [7.843, 4.33, 4.071], [7.773, 10.458, 1.553], [2.933, 0.736, 3.253], [0.286, 10.134, 1.1], [1.392, 0.73, 6.474], [6.001, 6.539, 1.41], [0.285, 5.222, 4.608], [9.824, 9.215, 8.969], [9.385, 6.93, 2.256], [8.587, 1.499, 6.803], [1.724, 8.377, 3.562], [1.663, 2.428, 0.007], [3.873, 2.103, 8.083], [5.891, 1.774, 4.632], [3.272, 3.93, 2.627], [4.04, 9.338, 5.911], [4.371, 7.216, 8.585], [6.581, 4.012, 7.454], [7.639, 9.628, 4.712]]}}, "structure_relaxed_by_dft": {"cubic_cell_side_angstrom": 10.687, "positions_angstrom": {"O": [[8.994, 6.193, 4.112], [9.262, 0.518, 4.895], [1.656, 5.69, 6.379], [2.816, 6.298, 9.716], [4.942, 3.055, 6.439], [6.525, 3.129, 3.267], [9.184, 9.611, 0.224], [2.615, 3.432, 9.164], [7.849, 2.772, 8.168], [6.849, 0.377, 3.361], [5.865, 8.513, 4.953], [8.603, 4.575, 2.035], [4.542, 5.811, 6.99], [8.656, 8.52, 5.994], [2.831, 8.247, 7.712], [0.452, 7.386, 4.896], [9.523, 0.88, 1.9], [7.813, 4.527, 10.194], [3.416, 7.514, 4.979], [3.47, 9.442, 3.272], [3.103, 0.154, 7.523], [0.661, 9.725, 7.708], [5.537, 0.938, 8.677], [7.578, 5.784, 7.962], [6.893, 5.424, 5.677], [0.881, 8.6, 10.091], [6.492, 6.056, 3.264], [3.288, 1.098, 9.89], [9.729, 4.98, 6.198], [4.231, 0.42, 5.026], [4.607, 0.321, 1.603], [1.903, 4.05, 4.256], [8.393, 8.879, 2.841], [2.827, 7.578, 1.788], [7.876, 6.969, 0.813], [7.892, 8.282, 9.009], [10.179, 6.239, 0.117], [2.064, 4.531, 0.844], [5.665, 8.374, 1.778], [10.531, 1.721, 7.043], [4.076, 2.902, 0.839], [4.195, 4.936, 4.274], [10.082, 7.266, 7.973], [0.587, 5.939, 2.646], [8.586, 0.013, 8.242], [0.276, 8.176, 1.9], [6.518, 10.275, 10.571], [7.437, 2.89, 5.641], [4.435, 5.263, 1.57], [5.225, 3.464, 9.093], [4.088, 2.36, 3.552], [9.801, 3.395, 4.016], [2.334, 10.121, 0.921], [1.5, 1.405, 4.584], [0.737, 0.594, 10.037], [0.932, 10.256, 3.085], [4.003, 8.841, 10.077], [2.425, 2.573, 6.69], [1.758, 2.065, 2.032], [1.894, 9.454, 5.486], [5.348, 8.736, 7.564], [6.865, 0.275, 6.187], [10.327, 3.034, 0.076], [5.464, 6.197, 10.0], [7.276, 1.918, 0.739]], "Ta": [[8.587, 3.331, 0.64], [3.991, 9.159, 1.333]], "Zr": [[8.606, 6.554, 6.359], [3.949, 4.618, 10.307], [6.691, 9.984, 8.491], [10.407, 1.516, 3.64], [1.132, 7.735, 6.764], [2.321, 9.936, 9.333], [8.513, 6.404, 9.647], [5.281, 6.511, 4.882], [3.094, 4.36, 5.94], [5.314, 1.444, 0.021], [1.404, 6.54, 0.619], [7.832, 4.318, 4.065], [7.731, 10.426, 1.539], [2.931, 0.727, 3.221], [0.285, 10.118, 1.102], [1.389, 0.707, 6.446], [6.015, 6.495, 1.389], [0.284, 5.203, 4.613], [9.794, 9.215, 8.957], [9.36, 6.926, 2.252], [8.605, 1.526, 6.802], [1.71, 8.33, 3.557], [1.635, 2.432, 10.686], [3.855, 2.093, 8.052], [5.865, 1.779, 4.62], [3.255, 3.931, 2.623], [4.035, 9.302, 5.884], [4.372, 7.191, 8.563], [6.565, 4.014, 7.448], [7.644, 9.614, 4.716]]}}, "run_times": ["melt and quench on the learned potential PET-MAD-S 1.6 (with VASP's single points, to correct its pressure), 6 runs (97 to 101 atoms): 5,037 to 8,434 s each on 4 vCPUs (AMD EPYC).", "r²SCAN+rVV10 relaxation in VASP, 6 runs (97 to 101 atoms): 297 to 1,126 s each on 16 vCPUs (AMD EPYC, Intel Xeon).", "r²SCAN response to a field in VASP, 4 runs (97 to 100 atoms): 1,077 to 2,203 s each on 16 vCPUs (AMD EPYC, Intel Xeon).", "r²SCAN+rVV10 force constants in VASP, 4 runs (97 to 100 atoms): 565 to 849 s each on 16 vCPUs (AMD EPYC).", "r²SCAN+rVV10 elastic constants in VASP, 6 runs (97 to 101 atoms): 706 to 1,399 s each on 16 vCPUs (AMD EPYC, Intel Xeon).", "HSE06 levels in VASP, 4 runs (97 to 100 atoms): 235 to 419 s each on 16 vCPUs (AMD EPYC).", "r²SCAN optical spectrum in VASP, 4 runs (97 to 100 atoms): 890 to 1,074 s each on 16 vCPUs (AMD EPYC, Intel Xeon)."]}